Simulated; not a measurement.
{"film": "amorphous In–Ga–Zn oxide (In:Ga:Zn = 4:1:1)", "defect": "an added water molecule", "series": "Water molecules in amorphous In–Ga–Zn oxide (In:Ga:Zn = 4:1:1), from site to site", "method": "Plane-wave PAW DFT in our DFT code, at the one k-point (¼, ¼, ¼) and at the film's own fixed lattice. r²SCAN found the structures, with the middle of a smooth cutoff at 330 eV in the searches and then at 540 eV. HSE06, DD-PBE0 and HISS are single points at those structures, at 510 eV. DD-PBE0 has 1/ε∞ = 0.257 of exact exchange, by the film's calculated ε∞, and HISS is a double range-separated hybrid. An even number of electrons was relaxed without spin, and then tested for a lower magnetic state in r²SCAN, but not in the hybrids. \"HSE06, relaxed\" is no single point, but has each structure converged again in HSE06. At each charge DFT relaxed starting structures about the site. Where a first round of those gave a form of the wanted sort, with an even number of electrons, a learned potential proposed more. The lowest form of that sort was taken, which needn't be the lowest in the cell. Where hops were searched, it then settled, step by step, into any lower minimum that it reaches with its charge kept, either over less than 0.2 eV or, if that minimum is no hop away, by a way no higher than its lowest hop. The film wasn't annealed about it. Only the neutral molecule was searched, whole or split into two hydroxyls. For those, each H in turn was also tried on every O within 6 Å of the chosen one, so they needn't be neighbours. The first starts lay within about 3.5 Å of the chosen O, and were followed wherever they relaxed to. No dispersion correction was added, which would lower a molecule's energy in the film. Its turning and rattling are treated as harmonic vibrations, which is crude in a wide void. A formation energy counts from the free molecule at rest. The edges are from a 2×2×2 mesh through Γ. Electrons that spread over more than a quarter of the atoms are the band's, and give no value. Atoms' charges and spins, lengths and harmonic wavenumbers are r²SCAN's, the last with all but the defect's own atoms held. A free energy adds the ideal gases, those atoms' modes and an O₂'s spin states, less the chosen O's three modes for each O of the film that those atoms include or replace, and no other change in the film's vibrations or edges. To see whether the glass itself had relaxed, each of r²SCAN's forms was undone and relaxed, which can miss a gain. A form one hop away wasn't, and may include one. It's the end of a hop that was recorded, and others may end lower. In, Ga and Zn count as bonded to O, F or N within 2.65, 2.35 and 2.5 Å, and to Cl within 0.35 more. Two anions are bonded within 2.1 Å, or 2.3 with Cl. A metal's count of O leaves out an added O₂. Its bond to O is broken or made if it passes that length by 0.15 Å on both sides. Coordinates are in Å from the middle of the defect's anions, or from the O that has most of a lone hole, as are a form's distances to the chosen site and to other forms. The film's change leaves out any atom that is added or taken out, with its bonds.", "film's_making": "The film is modelled by 7 cubic, periodic and stoichiometric cells of 174 atoms, with no surface and no hydrogen of their own. A learned potential cooled each from a melt, at 10 K/ps from 1,900 to 700 K, at no pressure. 1 more of this film's cells was dropped for beginning to crystallise. r²SCAN relaxed the cells to zero pressure, though a cube keeps a shear stress of about 1 GPa, and aged them: it put a vacancy (neutral, and +2) or a proton at each O, or a hydride beside each metal atom, relaxed, undid that and relaxed again, and kept any form that was over 0.04 eV lower with no O–O or metal–metal bond. A wider search can still find lower ones. A sputtered or ALD film isn't made so, and its structure may differ.", "known_errors": "At 30 sites of ten such defects in three compositions, r²SCAN's search was repeated with up to twice the starts and other random shakes. Of their 55 forms, 51 kept their energy within 0.05 eV. The other four differed by 0.3 to 0.5 eV (20 to 35% of r²SCAN's mean gap), two each way, so a search can miss a lower form. In cells four times as large, relaxed again in r²SCAN at the lower cutoff and with no new search, 55 formation energies moved by 0.13 eV, and 39 levels by 0.12 (root mean squares; both about 9% of that gap). Those of charged added O, of two holes and of two trapped electrons moved by up to 0.5. At the same structures, 16 r²SCAN levels differed in VASP by 0.04 eV, and 47 formation energies by 0.08 (root mean squares; 3 and 6% of that gap).", "lab_check": "No energy or level of this defect in an amorphous film was compared with a measurement, so those and their trends with composition are unchecked. In crystals, the enthalpies of making Zn(OH)₂, GaOOH and In(OH)₃ from their metals' oxides and water vapour were compared with measured ones, at 298 K and with r²SCAN's harmonic modes. HSE06's were 20% off (0.14 eV for each H₂O; a root mean square), within our bar of 0.2 eV, DD-PBE0's 19%, HISS's 18% and r²SCAN's 6%. HSE06's changes between metals were off by 97% of the measured changes (0.2 eV), which misses our bar of 50%, mostly as it binds GaOOH's water too weakly. The other hybrids' were about as far off, and r²SCAN's by 25%.", "cell": {"atoms": "In48 Ga12 Zn12 O102", "side_Å": 13.18, "film's_density_g/cm³": 6.37}, "site": "cell 3, site 86, an O that was chosen beside its cell's widest void", "cell's_gap_eV": {"r²SCAN": 1.34, "HSE06": 2.36, "DD-PBE0": 3.12, "HISS": 3.26, "HSE06, relaxed": 2.43}, "charges": [{"charge": "0", "starting_structures": "169", "it_is": "two hydroxyls", "its_anions": [{"atom": "O", "its_metals_(and_how_many_O_each_has)": "Ga at 1.86 Å (4 O), In at 2.19 Å (6 O)", "Bader_charge_e": -1.3}, {"atom": "O", "its_metals_(and_how_many_O_each_has)": "Zn at 2.10 Å (5 O), In at 2.25 Å (6 O), In at 2.27 Å (5 O)", "Bader_charge_e": -1.28}], "hydrogen": [{"nearest_O_Å": 0.981, "next_O_Å": 1.76, "between_those_O_Å": 2.7, "nearest_O's_metals": "Zn at 2.10 Å (5 O), In at 2.25 Å (6 O), In at 2.27 Å (5 O)", "other_H_Å": 5.492, "Bader_charge_e": 0.6}, {"nearest_O_Å": 0.993, "next_O_Å": 1.71, "between_those_O_Å": 2.67, "nearest_O's_metals": "Ga at 1.86 Å (4 O), In at 2.19 Å (6 O)", "other_H_Å": 5.492, "Bader_charge_e": 0.62}], "from_the_chosen_site_Å": 4.66, "film's_change": {"furthest_move": "In by 0.56 Å", "move_over_0.5_Å": "1 In", "bonds_broken": "2 In–O", "bonds_made": "1 In–O"}, "atoms_within_3.5_Å_xyz": "In 0.20 -0.92 -1.14; O 0.39 -1.37 0.89; O 0.18 0.97 -1.89; O -1.79 0.87 0.94; H 1.33 1.79 0.89; O 2.04 1.11 0.77; O -2.04 -1.11 -0.77; In -1.44 -0.71 2.18; In 1.99 -0.60 2.15; O 0.05 0.44 3.16; H -2.42 -1.33 -1.65; O 2.09 -1.53 -2.06; In -0.98 2.30 2.17; O -0.45 -2.94 -1.64; In -1.28 2.49 -2.08", "its_own_atoms'_wavenumbers_cm⁻¹": [3390, 3158, 1222, 1108, 894, 783, 565, 447, 351, 348, 322, 195], "formation_energy_eV": {"r²SCAN": -1.04, "HSE06": -0.75, "DD-PBE0": -0.77, "HISS": -0.96, "HSE06, relaxed": -0.73}, "to_add_for_a_free_energy_eV": {"against": "0.01 bar of H₂O", "100 °C": 0.86}, "lowest_form_of_the_other_sort": {"it_is": "a whole molecule", "its_anions": [{"atom": "O", "its_metals_(and_how_many_O_each_has)": "Zn at 2.13 Å (5 O)", "Bader_charge_e": -1.28}], "hydrogen": [{"nearest_O_Å": 0.977, "next_O_Å": 1.94, "between_those_O_Å": 2.84, "nearest_O's_metals": "Zn at 2.13 Å (5 O)", "other_H_Å": 1.602, "Bader_charge_e": 0.61}, {"nearest_O_Å": 1.019, "next_O_Å": 1.56, "between_those_O_Å": 2.56, "nearest_O's_metals": "Zn at 2.13 Å (5 O)", "other_H_Å": 1.602, "Bader_charge_e": 0.64}], "from_the_chosen_site_Å": 3.05, "film's_change": {"furthest_move": "O by 0.71 Å", "move_over_0.5_Å": "1 O"}, "atoms_within_3.5_Å_xyz": "O 0.00 0.00 0.00; H -0.18 0.27 -0.92; H 0.01 0.85 0.56; Zn 1.42 -1.58 0.20; O 0.13 1.90 1.70; O -0.26 -2.39 -1.07; In -1.57 -2.09 0.51; O 0.09 0.06 -2.83; O 2.07 -0.56 1.97; O -2.89 -0.46 0.43; O 2.03 2.03 -0.83; O -1.80 2.38 -0.25; O -0.71 -1.72 2.42; In 0.49 0.39 3.06; O 2.98 -0.79 -0.78; Ga -0.65 -1.62 -2.69; In 2.21 0.49 -2.40; Ga -3.12 1.36 0.53", "its_own_atoms'_wavenumbers_cm⁻¹": [3496, 2668, 1653, 994, 814, 742, 356, 262, 212], "formation_energy_eV": {"r²SCAN": -0.56, "HSE06": -0.16, "DD-PBE0": -0.18, "HISS": -0.2, "HSE06, relaxed": -0.17}, "to_add_for_a_free_energy_eV": {"against": "0.01 bar of H₂O", "100 °C": 0.85}}}], "two_hydroxyls_over_the_whole_molecule_eV": {"r²SCAN": -0.48, "HSE06": -0.58, "DD-PBE0": -0.59, "HISS": -0.77, "HSE06, relaxed": -0.56}, "note_on_the_runs": "A run of rough relaxations has up to four, with the time of all and the steps of the longest.", "run_times": ["rough r²SCAN relaxations of a search, in our DFT code, 45 runs (174 to 177 atoms): 193 to 2,995 s each on 4 vCPUs (AMD EPYC, Intel Xeon).", "relaxations with a learned potential, and not DFT (177 atoms): 7 s on one shared H100.", "r²SCAN relaxation and single point, in our DFT code, 3 runs (174 to 177 atoms): 209 to 1,522 s each on 8 vCPUs (AMD EPYC, Intel Xeon).", "single points in HSE06, DD-PBE0, HISS, with the search for lower states, in our DFT code, 2 runs (177 atoms): 52 to 56 s each on one H100.", "HSE06 relaxation and single point, in our DFT code, 2 runs (177 atoms): 29 to 34 s each on one H100.", "r²SCAN force constants by finite differences, in our DFT code, 3 runs (174 to 177 atoms): 194 to 1,185 s each on 8 vCPUs (AMD EPYC, Intel Xeon).", "the molecule H₂O in each method, with its modes, in our DFT code (3 atoms): 562 s on 8 vCPUs (Intel Xeon).", "rough r²SCAN relaxations of a search, in our DFT code (174 atoms): 46 s on 8 vCPUs (AMD EPYC).", "single points in HSE06, DD-PBE0, HISS, with the search for lower states, in our DFT code (174 atoms): 44 s on one H200.", "HSE06 relaxation and single point, in our DFT code (174 atoms): 23 s on one H200.", "single points in r²SCAN, HSE06, DD-PBE0, HISS, with the search for lower states, in our DFT code (174 atoms): 149 s on one H200.", "single points in HSE06, with the search for lower states, in our DFT code (174 atoms): 43 s on one H200."]}